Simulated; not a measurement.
{"reaction": "[Cu(H₂O)₆]²⁺ + N₂H₄ ⇌ [Cu(N₂H₄)(H₂O)₅]²⁺ + H₂O", "what": "Binding of N₂H₄, to give Cu(II) with 1 × hydrazine, at a net charge of +2", "ligand": {"name": "hydrazine", "as_a_neutral_molecule": "N₂H₄", "SMILES_without_its_movable_protons,_and_with_its_donors_numbered": "[NH2:1][NH2:2]"}, "about": "An equilibrium in water at 25 °C and infinite dilution, of the sort that decides what wet etches, cleans and polishes dissolve and keep in solution. A complex here has one central atom, and is given in its lowest form found, with whatever number of bound waters that has. Ions and ligands are crossed to fill series, so many of these species would really precipitate, polymerise or react further, or form too slowly to be seen, and none of that is considered.", "series": ["Binding of N₂H₄, to give M(II) with 1 × hydrazine, at a net charge of +2", "Binding of L, with a charge of 0, to give Cu(II) with 1 × L, at a net charge of +2", "Binding of N₂H₄, to give Cu(II) with n × hydrazine, at a net charge of +2"], "method": {"solvent": "There are two models of the water, both inside a continuum. The fuller one gives each solute 12 explicit outer waters, beyond any that are bound to its centre. The other has no outer waters. The continuum has no hydrogen bonds, and hydrates small or highly charged ions too weakly, so without outer waters a reaction that neutralises charge is often too favourable by many powers of ten.", "structures": "The learned potential OrbMol-v2, with a cheap continuum and corrections from DFT, searched the number of bound waters, the donors, the protons' places, the shape and the conformation. The lowest forms were then relaxed in B3LYP-D4 by PySCF, in C-PCM water with SMD's radii, with def2-SVP on H to F, def2-TZVP on heavier atoms (less the main groups' f functions), and diffuse functions on N, chalcogens and halogens. They were ranked by their free energy in ωB97M-V, the main method, less 8 kJ/mol for each bound water, which is our estimate of its gain from outer waters. The lowest was given outer waters, as were any close second and any likely form with one or two more bound waters, which may last only among outer ones. The lowest of those was then taken, by that method and the potential's vibrations, or by DFT's own where those were in doubt. It's used in every method. The model with no outer waters uses the form from which that cluster was begun, which needn't be its own lowest. Except under its clusters, a species is described below as it is with no outer waters.", "outer_waters": "The learned potential searched about 250 arrangements of the outer waters on that form, and B3LYP-D4 relaxed the whole of the likeliest cluster in which the solute keeps its protons and ligands. Its vibrations are from one-sided differences of DFT's forces, less the potential's estimate of their anharmonic error. A solute X has the chemical potential of X(H₂O)₁₂, less that of (H₂O)₁₂ at a twelfth of the liquid's concentration. One minimum so stands for the liquid's many arrangements. Bound waters may come off as it relaxes, which leaves more than 12 outer ones, and those further ones are subtracted at water's own chemical potential. The solute's conformation isn't searched again among the waters, so it may keep an inner hydrogen bond that they would really open. A free ligand, or an ion with only water's ligands, usually has the mean of two or three independent searches. Any CCSD(T) value with outer waters is ωB97M-V's, plus what CCSD(T) changes in the reaction without them, in which each proton is for this counted as H₃O⁺ less H₂O. There is none if a species has another form among the waters.", "free_energies": "All methods share the terms for nuclear motion: a rigid rotor with B3LYP-D4's unscaled harmonic vibrations, from differences of its forces, with Grimme's free-rotor entropy for modes under about 100 cm⁻¹. Small imaginary wavenumbers, which waters' nearly free turns often give, count as real. The terms include the spin's multiplicity and the symmetry number, which for a complex and its clusters is that of its donors on the nearest ideal polyhedron, halved if it's chiral and its ligand isn't. A linear complex has the whole molecule's, if that is larger. Other forms, conformers and orbital degeneracy aren't counted. Solutes are at 1 mol/L, and water is the pure liquid.", "energies": "Final energies are single points by PySCF, in the def2-TZVPD basis with density fitting, in SMD's continuum of water at 25 °C, with SMD18's radii for Br and I and at least 2 Å for each metal. Elements past Kr have def2's scalar-relativistic core potentials, and there is no other relativity, no spin–orbit coupling and no counterpoise correction. The second continuum is C-PCM, with 1.2 times the van der Waals radii (1.32 Å for H, and at least 2.4 Å for metals) and no surface tensions. The values in a vacuum are on the same structures. There most ions with two or more negative charges don't bind their last electrons, which only the basis holds in. Open shells are unrestricted. Several fillings of the centre's open shell were tried where its levels lie close.", "water": "With outer waters, a water molecule's chemical potential is the step from (H₂O)₁₂ to (H₂O)₁₃, by the means of about 16 searches of each. Without them, it's that of one molecule in the continuum, at 55.34 mol/L.", "properties": "Charges, spins and Wiberg's bond orders are of ωB97M-V's orbitals in SMD, in intrinsic atomic orbitals that are built on the free atoms' Hartree–Fock orbitals. The frontier levels are that calculation's too, where the lowest empty one is often a diffuse state, and the dipole is about the centre of mass.", "tests": "Of 464 species that were searched again with twice the starts, 13 came out over 14 kJ/mol lower with outer waters, which is 2.5 powers of ten in a constant, and 13 as much higher. The largest fall was 25 kJ/mol. Of 925 searches of outer waters on ions that had several, 1 ended over 25 kJ/mol above their middle one, or the lower of two. Such a stray is left out, but wouldn't be noticed in a complex with a ligand, which nearly always has only one. In 189 reactions with no outer waters, ωB97M-V/def2-QZVPPD was 2.9 kJ/mol from the main method on average (4.2% of their free energies' mean size). In 189 reactions with no outer waters, ωB97M-V by Psi4 was 0.9 kJ/mol from the main method on average (1.3% of their free energies' mean size).", "runs": "The runs below include those on rival forms, whose warnings needn't apply to the forms that are used."}, "results": [{"model": "with 12 outer waters", "equation": "[Cu(H₂O)₆]²⁺ + N₂H₄ ⇌ [Cu(N₂H₄)(H₂O)₅]²⁺ + H₂O", "known_error": "Against 553 binding constants that were measured, or follow from measured constants, ωB97M-V's values with 12 outer waters were 2.5 powers of ten off on average (50% of their mean size), with a mean error of +1.8. The other methods' average misses were: PBE0-D3(BJ) 3.3, r²SCAN-D4 2.9, CCSD(T) 2.5 (on 131). Between like-charged cases that differ only in the ion or the ligand, the 2741 changes were off by 67% of their measured mean size, and 92% of the 1754 of a power of ten or more had the right sign. Within one oxidation state, the 2708 changes were off by 67% of their measured mean size, and 92% of the 1736 of a power of ten or more had the right sign. The check of ωB97M-V, whose marks were 2 powers of ten, 50% and 85%, was missed. For the 270 with a ligand that we class, like this one, as binding by one donor, the mean error was +0.3, with a standard deviation of 1.9. For the 78 with this case's charges, the mean error was +2.4, with a standard deviation of 1.8. For the 59 with this ion, the mean error was +2.8, with a standard deviation of 2.0. Too few have this ligand to give an error for those.", "scatter": "Independent searches of one solute's outer waters scatter by about 6 kJ/mol, which here is a standard deviation of about 1.3 in the value.", "log₁₀ K of binding": {"ωB97M-V": 5.1, "PBE0-D3(BJ)": 5.8, "r²SCAN-D4": 5.7}, "agreement": "The 3 methods agree in sign, and span 0.7, or 14% of ωB97M-V's value. They share the structures and the model of the water, whose errors aren't in that spread."}, {"model": "with no outer waters", "equation": "[Cu(H₂O)₆]²⁺ + N₂H₄ ⇌ [Cu(N₂H₄)(H₂O)₅]²⁺ + H₂O", "known_error": "Against 553 binding constants that were measured, or follow from measured constants, ωB97M-V's values with no outer waters were 9.3 powers of ten off on average (185% of their mean size), with a mean error of +9.3. The other methods' average misses were: PBE0-D3(BJ) 10.0, r²SCAN-D4 10.1, LC-ωPBE-D3(BJ) 10.4, CCSD(T) 9.1 (on 188). Between like-charged cases that differ only in the ion or the ligand, the 2741 changes were off by 121% of their measured mean size, and 93% of the 1754 of a power of ten or more had the right sign. Within one oxidation state, the 2708 changes were off by 120% of their measured mean size, and 93% of the 1736 of a power of ten or more had the right sign. The check of ωB97M-V, whose marks were 2 powers of ten, 50% and 85%, was missed. For the 270 with a ligand that we class, like this one, as binding by one donor, the mean error was +6.9, with a standard deviation of 5.1. For the 78 with this case's charges, the mean error was +4.3, with a standard deviation of 3.5. For the 59 with this ion, the mean error was +9.6, with a standard deviation of 5.4. Too few have this ligand to give an error for those.", "log₁₀ K of binding": {"ωB97M-V": 8.0, "PBE0-D3(BJ)": 9.4, "r²SCAN-D4": 10.2, "LC-ωPBE-D3(BJ)": 9.6}, "agreement": "The 4 methods agree in sign, and span 2.2, or 27% of ωB97M-V's value. They share the structures and the model of the water, whose errors aren't in that spread.", "in_another_continuum": {"ωB97M-V in C-PCM": 8.5}}], "free_energy's_parts_kJ_per_mol": {"ωB97M-V energy in a vacuum": -104.3, "ωB97M-V SMD solvation": 43.0, "B3LYP-D4 nuclear motion, with spin and symmetry": 15.7, "total with no outer waters": -45.7, "ωB97M-V change to the model with outer waters": 16.6, "total with 12 outer waters": -29.0}, "species": [{"species": "[Cu(H₂O)₆]²⁺", "spin": "doublet", "spins_tried": ["doublet"], "ωB97M-V_⟨S²⟩": 0.751, "coordination_number": 6, "shape": "octahedral", "bonds_to_the_centre": [{"donor": "H₂O", "B3LYP-D4_lengths_Å": [2.022, 2.025, 2.027, 2.028, 2.302, 2.309], "ωB97M-V_bond_orders": [0.18, 0.18, 0.18, 0.18, 0.07, 0.07]}], "ωB97M-V_charges_e": {"Cu": 1.49, "H₂O, on average": 0.09}, "ωB97M-V_spin_on_the_centre": 0.81, "most_positive_proton": {"on": "O", "ωB97M-V_charge_e": 0.442, "B3LYP-D4_bond_length_Å": 0.973}, "ωB97M-V_levels_eV": {"highest filled": -11.1, "lowest empty": -1.126}, "ωB97M-V_dipole_D": 3.8, "ωB97M-V_SMD_solvation_energy_kJ_per_mol": -919.8, "B3LYP-D4_zero_point_energy_kJ_per_mol": 385.2, "B3LYP-D4_symmetric_stretch_of_the_bonds_to_the_centre_cm⁻¹": 373, "symmetry_number": 24, "searched": {"relaxations by the learned potential": 264, "constitutions ranked by DFT": 8, "forms that DFT began to relax": 6}, "other_forms": [{"form": "[Cu(H₂O)₅]²⁺", "spin": "doublet", "shape": "square pyramidal", "donors": {"H₂O": 5}, "free_energy_above_it_with_no_outer_waters_kJ_per_mol": {"ωB97M-V": 5.5, "PBE0-D3(BJ)": 2.9, "r²SCAN-D4": 5.8, "LC-ωPBE-D3(BJ)": -0.2}}, {"form": "[Cu(H₂O)₄]²⁺", "spin": "doublet", "shape": "square planar", "donors": {"H₂O": 4}, "free_energy_above_it_with_no_outer_waters_kJ_per_mol": {"ωB97M-V": 33.1, "PBE0-D3(BJ)": 29.0, "r²SCAN-D4": 35.6, "LC-ωPBE-D3(BJ)": 23.6}}], "its_clusters_with_outer_waters": [{"hydrogen_bonds_given_to_the_outer_waters": 12, "hydrogen_bonds_taken_from_them": 5, "ωB97M-V_charge_on_them_e": 0.58, "B3LYP-D4_bonds_to_the_centre_Å": {"H₂O": [2.018, 2.023, 2.03, 2.035, 2.403, 2.435]}, "ωB97M-V_chemical_potential_less_that_with_no_outer_waters_kJ_per_mol": -25.5}, {"hydrogen_bonds_given_to_the_outer_waters": 12, "hydrogen_bonds_taken_from_them": 4, "ωB97M-V_charge_on_them_e": 0.6, "B3LYP-D4_bonds_to_the_centre_Å": {"H₂O": [1.963, 1.994, 2.066, 2.082, 2.33, 2.508]}, "ωB97M-V_chemical_potential_less_that_with_no_outer_waters_kJ_per_mol": -27.8}, {"hydrogen_bonds_given_to_the_outer_waters": 12, "hydrogen_bonds_taken_from_them": 4, "ωB97M-V_charge_on_them_e": 0.62, "B3LYP-D4_bonds_to_the_centre_Å": {"H₂O": [2.004, 2.019, 2.022, 2.033, 2.425, 2.428]}, "ωB97M-V_chemical_potential_less_that_with_no_outer_waters_kJ_per_mol": -25.9}]}, {"species": "N₂H₄", "spin": "singlet", "most_positive_proton": {"on": "N", "ωB97M-V_charge_e": 0.305, "B3LYP-D4_bond_length_Å": 1.021}, "ωB97M-V_most_negative_donor's_charge_e": -0.59, "ωB97M-V_levels_eV": {"highest filled": -9.642, "lowest empty": 1.59}, "ωB97M-V_dipole_D": 2.79, "ωB97M-V_SMD_solvation_energy_kJ_per_mol": -22.7, "B3LYP-D4_zero_point_energy_kJ_per_mol": 139.0, "symmetry_number": 2, "searched": {"relaxations by the learned potential": 132, "constitutions ranked by DFT": 1, "forms that DFT began to relax": 2}, "its_clusters_with_outer_waters": [{"hydrogen_bonds_given_to_the_outer_waters": 0, "hydrogen_bonds_taken_from_them": 2, "ωB97M-V_charge_on_them_e": -0.22, "ωB97M-V_chemical_potential_less_that_with_no_outer_waters_kJ_per_mol": -5.0}, {"hydrogen_bonds_given_to_the_outer_waters": 0, "hydrogen_bonds_taken_from_them": 2, "ωB97M-V_charge_on_them_e": -0.22, "ωB97M-V_chemical_potential_less_that_with_no_outer_waters_kJ_per_mol": 3.2}, {"hydrogen_bonds_given_to_the_outer_waters": 1, "hydrogen_bonds_taken_from_them": 2, "ωB97M-V_charge_on_them_e": -0.2, "ωB97M-V_chemical_potential_less_that_with_no_outer_waters_kJ_per_mol": -6.1}]}, {"species": "[Cu(N₂H₄)(H₂O)₅]²⁺", "spin": "doublet", "spins_tried": ["doublet"], "ωB97M-V_⟨S²⟩": 0.752, "coordination_number": 6, "shape": "octahedral", "opposite_each_other": ["H₂O and H₂O", "H₂O and H₂O", "H₂O and amine N of N₂H₄"], "bonds_to_the_centre": [{"donor": "amine N of N₂H₄", "B3LYP-D4_lengths_Å": [2.013], "ωB97M-V_bond_orders": [0.28]}, {"donor": "H₂O", "B3LYP-D4_lengths_Å": [2.023, 2.072, 2.076, 2.331, 2.34], "ωB97M-V_bond_orders": [0.17, 0.17, 0.15, 0.07, 0.07]}], "ωB97M-V_charges_e": {"Cu": 1.43, "N₂H₄": 0.25, "H₂O, on average": 0.06}, "ωB97M-V_spin_on_the_centre": 0.76, "most_positive_proton": {"on": "O", "ωB97M-V_charge_e": 0.441, "B3LYP-D4_bond_length_Å": 0.972}, "ωB97M-V_levels_eV": {"highest filled": -10.347, "lowest empty": -0.867}, "ωB97M-V_dipole_D": 2.6, "ωB97M-V_SMD_solvation_energy_kJ_per_mol": -868.7, "B3LYP-D4_zero_point_energy_kJ_per_mol": 468.9, "symmetry_number": 4, "searched": {"relaxations by the learned potential": 176, "constitutions ranked by DFT": 14, "forms that DFT began to relax": 9}, "other_forms": [{"form": "[Cu(N₂H₄)(H₂O)₄]²⁺", "spin": "doublet", "shape": "square pyramidal", "donors": {"amine N of N₂H₄": 1, "H₂O": 4}, "free_energy_above_it_with_no_outer_waters_kJ_per_mol": {"ωB97M-V": 3.4, "PBE0-D3(BJ)": 0.3, "r²SCAN-D4": 3.0, "LC-ωPBE-D3(BJ)": -2.6}}, {"form": "[Cu(N₂H₄)(H₂O)₃]²⁺", "spin": "doublet", "shape": "square planar", "donors": {"amine N of N₂H₄": 1, "H₂O": 3}, "free_energy_above_it_with_no_outer_waters_kJ_per_mol": {"ωB97M-V": 22.2, "PBE0-D3(BJ)": 16.1, "r²SCAN-D4": 21.3, "LC-ωPBE-D3(BJ)": 12.0}}], "B3LYP-D4_harmonic_wavenumbers_cm⁻¹": "42 52 70 74 81 88 91 100 109 132 146 148 156 162 204 206 241 282 290 299 306 354 368 383 397 428 450 490 502 608 625 652 659 904 971 1098 1142 1250 1410 1574 1576 1578 1578 1582 1598 1607 3260 3435 3469 3520 3558 3739 3741 3761 3764 3783 3812 3814 3839 3841", "B3LYP-D4_atoms_Å": "Cu 0.000 0.000 0.000; N 1.098 1.487 -0.797; N 2.271 0.969 -1.440; H 0.515 1.936 -1.510; H 1.322 2.203 -0.095; H 2.697 1.695 -2.023; H 2.943 0.725 -0.708; O 0.753 -1.237 -1.482; O 1.863 -0.538 1.308; O -1.115 -1.534 0.703; O -1.880 0.675 -1.201; O -0.688 1.159 1.579; H -1.308 -1.466 1.653; H 1.686 -0.502 2.261; H -2.534 -0.035 -1.298; H 0.001 1.682 2.024; H 1.458 -0.635 -1.846; H -1.362 1.803 1.305; H 2.188 -1.439 1.154; H -0.699 -2.405 0.581; H 0.122 -1.393 -2.205; H -1.705 0.974 -2.108", "forms_compared_with_outer_waters": {"about": "Each is from its own search, and as DFT left it. Their free energies are by ωB97M-V and the learned potential's vibrations, and are unsure by about 10 kJ/mol. ", "forms": [{"form": "[Cu(N₂H₄)(H₂O)₅]²⁺", "spin": "doublet", "shape": "octahedral", "donors": {"amine N of N₂H₄": 1, "H₂O": 5}, "free_energy_kJ_per_mol": 0}, {"form": "[Cu(N₂H₄)(H₂O)₄]²⁺", "spin": "doublet", "shape": "square pyramidal", "donors": {"amine N of N₂H₄": 1, "H₂O": 4}, "free_energy_kJ_per_mol": 13}]}, "its_clusters_with_outer_waters": [{"hydrogen_bonds_given_to_the_outer_waters": 9, "hydrogen_bonds_taken_from_them": 4, "ωB97M-V_charge_on_them_e": 0.45, "B3LYP-D4_bonds_to_the_centre_Å": {"amine N of N₂H₄": [2.029], "H₂O": [2.011, 2.034, 2.053, 2.384, 2.535]}, "ωB97M-V_chemical_potential_less_that_with_no_outer_waters_kJ_per_mol": -21.4}], "the_first_cluster's_B3LYP-D4_atoms_Å": "Cu 0.000 0.000 0.000; N 1.048 1.555 -0.774; N 1.941 1.166 -1.828; H 0.341 2.178 -1.171; H 1.537 2.076 -0.036; H 2.236 1.994 -2.353; H 2.778 0.774 -1.391; O 0.521 -1.087 -1.661; O 1.955 -0.779 1.120; O -1.143 -1.521 0.650; O -1.902 1.043 -1.313; O -0.599 1.120 1.589; H -1.257 -1.522 1.643; H 1.751 -0.994 2.058; H -2.579 0.338 -1.336; H 0.137 1.445 2.168; H 0.984 -0.405 -2.208; H -1.096 1.922 1.281; H 2.219 -1.614 0.678; H -0.795 -2.435 0.421; H -0.245 -1.478 -2.175; H -1.627 1.216 -2.248; O 2.233 -2.931 -0.586; H 2.972 -3.280 -1.105; H 1.734 -2.321 -1.178; O 1.222 -0.818 3.788; H 1.337 0.162 3.786; H 1.757 -1.154 4.522; O -1.264 -4.909 -2.315; H -2.078 -5.438 -2.301; H -0.630 -5.437 -2.827; O -1.339 -1.640 3.308; H -1.963 -1.000 3.682; H -0.445 -1.325 3.588; O -1.985 3.100 0.403; H -2.872 3.285 0.747; H -2.110 2.424 -0.312; O -0.918 -0.787 -5.132; H -1.586 -0.882 -5.827; H -1.217 -1.377 -4.398; O 1.463 1.838 3.196; H 1.467 2.648 3.727; H 2.251 1.878 2.596; O 3.374 1.523 1.302; H 3.025 0.604 1.182; H 4.303 1.422 1.554; O -3.317 -1.316 -1.010; H -4.187 -1.629 -0.722; H -2.693 -1.468 -0.261; O -0.233 -3.963 0.133; H -0.622 -4.332 -0.690; H 0.706 -3.788 -0.095; O -1.544 -2.216 -2.899; H -2.299 -1.949 -2.324; H -1.456 -3.189 -2.781; O -0.974 1.607 -3.809; H -0.966 0.779 -4.353; H -1.534 2.226 -4.300"}], "run_times": ["a search by a learned potential (OrbMol-v2, with a cheap continuum), with single points by B3LYP-D4 in C-PCM water in PySCF, 3 runs (3 to 19 atoms): 18 to 197 s each on 8 vCPUs (AMD EPYC).", "relaxation of the likeliest forms by B3LYP-D4 in C-PCM water, in PySCF, 2 runs (19 to 22 atoms): 597 to 1,005 s each on 8 vCPUs (AMD EPYC, Intel Xeon).", "a search by a learned potential (OrbMol-v2, with a cheap continuum), with single points and forces by B3LYP-D4 in C-PCM water in PySCF, 2 runs (19 to 22 atoms): 230 to 487 s each on 8 vCPUs (AMD EPYC).", "relaxation of the likeliest forms by B3LYP-D4 in C-PCM water, in PySCF, 2 runs (3 to 6 atoms): 17 to 38 s each on 4 vCPUs (AMD EPYC, Intel Xeon).", "vibrations by B3LYP-D4 in C-PCM water, in PySCF, 2 runs (3 to 6 atoms): 5 to 16 s each on 4 vCPUs (AMD EPYC).", "def2-TZVPD single points in PySCF, in four functionals in SMD water, and in ωB97M-V also in C-PCM and a vacuum, 10 runs (3 to 22 atoms): 11 to 631 s each on 4 vCPUs (AMD EPYC).", "vibrations by B3LYP-D4 in C-PCM water, in PySCF, 6 runs (13 to 22 atoms): 98 to 455 s each on 16 vCPUs (AMD EPYC, Intel Xeon).", "a search of outer waters by a learned potential (OrbMol-v2, with a cheap continuum), 8 runs (42 to 58 atoms): 464 to 1,656 s each on 32 vCPUs (AMD EPYC, Intel Xeon).", "relaxation with outer waters by B3LYP-D4 in C-PCM water, in PySCF, 8 runs (42 to 58 atoms): 458 to 1,572 s each on 16 vCPUs (AMD EPYC).", "vibrations with outer waters by B3LYP-D4 in C-PCM water, in PySCF, 16 runs (42 to 58 atoms): 959 to 2,006 s each on 32 vCPUs (AMD EPYC, Intel Xeon).", "def2-TZVPD single points in PySCF, in three functionals in SMD water, 4 runs (55 atoms): 1,244 to 1,661 s each on 16 vCPUs (AMD EPYC).", "def2-TZVPD single points in PySCF, in three functionals in SMD water, 3 runs (42 atoms): 605 to 648 s each on 8 vCPUs (AMD EPYC).", "def2-TZVPD single points in PySCF, in three functionals in SMD water (58 atoms): 1,003 s on 32 vCPUs (AMD EPYC)."]}